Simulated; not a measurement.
{"formula": "Sr2IrN", "space_group": "P4/mmm", "property": "band gap", "method": {"name": "HSE06, without phonons or spin–orbit coupling", "program": "dft", "known_error": "In our tests HSE06 closed several narrow gaps, of up to 0.3 eV, and an optical one of 0.75 eV. A zero can also be false where the real crystal has a lower symmetry."}, "notes": ["The calculation keeps the crystal's symmetry, so it could miss a gap that needs orbitals or charges to order, or atoms to pair."], "structure": {"cell": {"a": 5.35, "c": 3.761}, "sites": [["Sr", "2e", 0, 0.5, 0.5], ["Ir", "1a", 0, 0, 0], ["N", "1b", 0, 0, 0.5]], "relaxed_in": "r²SCAN+rVV10", "starting_structure": "a calculated one from the Alexandria database"}, "values": {"band_gap_eV": 0.0, "band_gap_with_spin_orbit_eV": null}, "ground_state": {"method": "r²SCAN+rVV10", "program": "dft", "energy_above_hull_meV_per_atom": 7, "band_gap_eV": 0.0, "band_gap_with_spin_orbit_eV": 0.0, "magnetic_order": "none"}, "notes_on_the_results": {"notes": ["HSE06 with spin–orbit coupling wasn't run, since so plain a metal would have no gap with it either."]}, "run_times": {"this_property": ["HSE06 single point with band energies (4 atoms, 175 k-points, bands at 5 k-points): 13 s on 16 vCPUs (AMD EPYC).", "HSE06 single point (4 atoms, 175 k-points): 9 s on 16 vCPUs (AMD EPYC).", "Together these used 5.9 vCPU-minutes."]}}